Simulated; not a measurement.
{"formula": "Ti2GaC", "space_group": "R-3m", "property": "orbital make-up of the electronic states", "method": {"name": "r²SCAN, with Löwdin's projections of the states", "program": "our DFT code", "known_error": "In our tests on 61 crystals, our DFT code and VASP agreed within 0.05 eV on a centre and 1 point on a share nine times in ten, but another choice of orbitals often changes a share by 10 to 60% of itself, and typically moves a centre by 0.1 eV, or by 0.3 for an early metal's d and 0.7 for a metal's p."}, "notes": ["Our DFT code projects the states on free atoms' orbitals, made orthogonal by Löwdin's method, and our own script averages over energy, so counts and shares are approximate.", "A shell's centre is the mean energy of the middle 80% of its filled states, over all its element's atoms, and its marks are the means around their 10% and 90% points. Its count includes its share of the bonds, so a formally empty shell has one too.", "Energies are from the Fermi level, and states are counted down to −17 eV. A shell may have gaps between its marks, so its centre is a mean and needn't be a level. Weight in a distant band can pull a mark far out, and the centre too.", "Densities of states are of both spins, and are converged to about 5%, except beside narrow peaks and in dips. Those at the Fermi level are averaged over about 0.1 eV, so beside a steep edge they take in its tail.", "The rest of the states lies in shells that aren't named, such as most elements' outer s, or in no orbital, as between the atoms. Most metals' empty p shells aren't projected on, so their neighbours' counts and shares take in part of that weight."], "caution": "The crystal's structure or ground state is in some doubt; see the notes after the results.", "structure": {"cell": {"a": 3.068, "c": 20.019}, "sites": [["Ti", "6c", 0, 0, 0.2239], ["Ga", "3a", 0, 0, 0], ["C", "3b", 0, 0, 0.5]], "relaxed_in": "r²SCAN", "starting_structure": "a calculated one from the Alexandria database"}, "values": {"filled_shells": {"Ti 3d": {"electrons_per_atom": 2.8, "centre_eV": -2.42, "lower_mark_eV": null, "upper_mark_eV": -0.5}, "Ga 4s": {"electrons_per_atom": 1.2, "centre_eV": -6.04, "lower_mark_eV": -8.7, "upper_mark_eV": -2.8}, "Ga 4p": {"electrons_per_atom": 2.3, "centre_eV": -2.62, "lower_mark_eV": null, "upper_mark_eV": -0.7}, "C 2p": {"electrons_per_atom": 3.4, "centre_eV": -3.56, "lower_mark_eV": -4.9, "upper_mark_eV": -2.4}}, "states_at_the_fermi_level_per_eV_per_atom": 0.31, "mean_states_per_eV_per_atom_in_ranges_from_the_fermi_level": {"−1.5 to 0 eV": 0.53, "−0.3 to 0 eV": 0.35, "0 to 0.3 eV": 0.29, "0 to 1.5 eV": 0.56}, "shares_at_the_fermi_level_percent": {"Ti 3d": 77, "Ga 4p": 15, "C 2p": 3, "Ga 4s": 2, "the rest": 4}, "states_at_the_fermi_level_per_eV_per_atom_of_its_element": {"Ti 3d": 0.48, "Ga 4s": 0.02, "Ga 4p": 0.18, "C 2p": 0.038}}, "ground_state": {"method": "r²SCAN", "program": "our DFT code", "energy_above_hull_meV_per_atom": 33, "magnetic_order": "none"}, "notes_on_the_results": {"notes": ["Part of Ti 3d lies far down, among the s bands, which pull its lower mark down to −6.6 eV, so that isn't given as a value.", "Part of Ga 4p lies far down, among the s bands, which pull its lower mark down to −7.1 eV, so that isn't given as a value.", "Within 1.5 eV of the Fermi level the density of states, per eV and atom and averaged over about 0.1 eV, is highest (1.33) at the upper end of that range. Within 1.5 eV of the Fermi level it is lowest (0.29) at +0.20 eV.", "The remaining notes are on the crystal's structure and ground state.", "The crystal lies 33 meV per atom above another structure of this formula, one from the Materials Project in space group P6_3/mmc."]}, "run_times": {"this_property": ["Our DFT code, r²SCAN single point with density of states (4 atoms, 13×13×13 k-mesh, 25×25×25 k-mesh for the density of states): 12 s on 16 vCPUs (AMD EPYC)."]}}